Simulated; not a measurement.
{"material": "amorphous Si₆₁K₃₀Mg₉ oxide", "nominal_atomic_percent": {"K": 12.2, "Mg": 3.66, "O": 59.35, "Si": 24.8}, "how_its_cells_were_made": "The learned potential PET-MAD-S 1.6 cooled 6 melts of about 99 atoms (starting temperature 3300 to 4200 K) at 74 to 93 K/ps, with its pressure corrected to DFT's, to 45% of their starting temperature, and then to 300 K in a few ps. VASP, in r²SCAN+rVV10 without spin, then relaxed each glass's atoms and volume at 0 K. Springs kept the hot anions from pairing. So fast a quench leaves more disorder than a real glass has, and the composition may really crystallise or unmix.", "cells": 6, "density": {"method": "The volume that VASP's r²SCAN+rVV10 gave after the learned potential's quench.", "known_error": "It was 4% from the measured density (root mean square) in 45 oxide glasses and dense films.", "caution": "Some of these results are doubtful; see the notes after them.", "g_per_cm3": 2.3, "notes_on_the_results": {"caution": ["In cell 6, 9% of the volume lies over 2.2 Å from any atom, where another cell of this glass has 3%. Such holes can put the density, the conductivity and the dielectric constants far under a dense film's."]}}, "thermal_conductivity": {"method": "Calculated by the harmonic theory of Allen and Feldman, in r²SCAN+rVV10 without spin, by our plane-wave PAW DFT code. That relaxed each cell's atoms again at its volume, to 0.003 eV/Å, and found its force constants by perturbation theory, at 500 eV and Γ. They were interpolated to 4×4×4 wavevectors, with the long-ranged forces of the Born charges. A mode's diffusivity sums its couplings to the others by the heat flux, and we gave that sum's delta function a Gaussian's standard deviation of 1.3 meV, which is four spacings of the lower half of the modes. The modes have Bose–Einstein statistics, and the structure is frozen at every temperature. Anharmonicity, the long free paths of sound waves, any electrons' heat and a film's interfaces are left out.", "known_error": "It usually reads low, and it failed its check on films. For about 55 bulk oxide glasses at room temperature, it gave a median 0.8 of the measured value, and 0.65 to 1.1 for eight in ten. About a quarter of those were measured as diffusivities, which we multiplied by our own heat capacities. For 19 oxide and nitride films the median was 0.8 too, but that range was 0.5 to 1.6, and it predicted the changes between one laboratory's films no better than assuming none. In–Zn and In–Ga–Zn oxides read 0.45 to 0.75, and no oxide of Hf or Zr could be checked. Other temperatures are nearly unchecked, and the cold values can be much lower still, as Si₃N₄'s was at 100 K.", "numerical_tests": "In tests on three to fourteen oxide cells each, other k-points, a higher cutoff or HSE06 moved the value at 300 K by under 2%. Twice the atoms moved Al₂O₃'s by 2%, and SiO₂'s by −1 ± 8%. VASP's force constants, with our own sum, agreed within 3% in two cells.", "cautions": ["Some of these results are doubtful; see the notes after them."], "at_300_k_w_per_m_k": 0.638, "its_standard_error_over_the_cells": 0.02, "by_cell_at_300_k_w_per_m_k": {"1": 0.725, "2": 0.6, "3": 0.693, "4": 0.622, "5": 0.611, "6": 0.577}, "thermal_diffusivity_at_300_k_mm2_per_s": 0.373, "by_temperature_w_per_m_k": {"100 K": 0.361, "150 K": 0.471, "200 K": 0.545, "250 K": 0.598, "300 K": 0.638, "400 K": 0.693, "500 K": 0.727, "600 K": 0.75}, "notes_on_the_results": {"cautions": ["In cell 6, some interpolated modes away from Γ are imaginary, and are left out."]}}, "minimum_thermal_conductivity": {"method": "Cahill and Pohl's formula, for comparison, with the speeds of sound from Voigt's averages of VASP's r²SCAN+rVV10 elastic constants. For those a learned potential proposed how the ions follow a strain.", "known_error": "For about 75 oxides and nitrides, the value at 300 K was a median 1.0 times the measured one, and 0.7 to 1.6 for eight in ten. Such cells' Young's moduli average about a fifth under the measured ones, so the speeds are probably a tenth low.", "longitudinal_and_transverse_speeds_km_per_s": [4.82, 2.78], "at_300_k_w_per_m_k": 0.83, "at_high_temperature_w_per_m_k": 0.91}, "thermodynamics": {"method": "Our harmonic sums over the same r²SCAN+rVV10 modes of our DFT code, at constant volume.", "known_error": "They weren't checked against measurements. They leave out anharmonicity, expansion, the glass transition and the configurational entropy.", "heat_capacity_j_per_g_k": {"100 K": 0.328, "150 K": 0.467, "200 K": 0.578, "250 K": 0.668, "300 K": 0.742, "400 K": 0.853, "500 K": 0.926, "600 K": 0.976}, "vibrational_entropy_at_300_k_j_per_k_and_mole_of_atoms": 18.4, "zero_point_energy_mev_per_atom": 89.2}, "vibrations": {"method": "Our sums over the same harmonic r²SCAN+rVV10 modes and Allen–Feldman diffusivities of our DFT code, with the cells pooled. A participation ratio is 1 where all atoms share a mode's energy equally.", "known_error": "They weren't checked against measurements. In four cells of various glasses, VASP's wavenumbers agreed within about 5 cm⁻¹ (root mean square). So small a cell describes the lowest band poorly, and overstates a localised mode's participation ratio.", "columns": ["per cent of the modes", "their mean diffusivity in mm²/s", "per cent of the conductivity at 300 K", "their mean participation ratio at Γ", "per cent of the infrared intensity at Γ, by the Born charges of every cell"], "by_wavenumber_per_cm": {"0 to 100": [11.3, 0.571, 26.0, 0.22, 1.0], "100 to 200": [15.9, 0.479, 29.8, 0.33, 2.1], "200 to 300": [12.1, 0.357, 15.7, 0.4, 2.1], "300 to 400": [11.6, 0.32, 12.1, 0.42, 3.8], "400 to 500": [10.8, 0.277, 8.5, 0.41, 10.2], "500 to 600": [6.0, 0.194, 2.8, 0.31, 4.2], "600 to 700": [4.6, 0.155, 1.4, 0.28, 3.1], "700 to 800": [5.8, 0.156, 1.4, 0.22, 5.9], "800 to 900": [2.9, 0.068, 0.3, 0.13, 4.7], "900 to 1000": [5.4, 0.111, 0.5, 0.12, 23.5], "1000 to 1100": [8.4, 0.202, 1.1, 0.2, 28.2], "1100 to 1200": [4.9, 0.221, 0.6, 0.15, 9.9], "1200 to 1300": [0.4, 0.13, 0.0, 0.03, 1.3]}}, "dielectric_response": {"method": "Perturbation theory in r²SCAN+rVV10 by our DFT code, on a shifted 2×2×2 mesh, with the ions' part from the harmonic modes at Γ. One soft mode can dominate that part in a cell, so these are medians over every cell.", "known_error": "These weren't themselves checked against measurements. In 356 oxide cells both constants were a median 2% above those of a method in VASP, whose static constant erred by about 25% against measured oxides. That one was 1.6 to 1.8 times too high for five of nine films with much La or Zr, and only 0.4 to 0.6 of the four highest measured constants, those of Nb₂O₅, SrTa₂O₆, LaLuO₃ and a bismuth borate.", "electronic_dielectric_constant": 2.21, "static_dielectric_constant": 6.12, "mean_born_charges_e": {"K": 1.17, "Mg": 1.9, "O": -1.6, "Si": 2.98}}, "run_times": ["r²SCAN+rVV10 relaxation, perturbation theory with a field and Allen–Feldman sums in our DFT code, 6 runs (98 to 101 atoms): 452 to 567 s each on 16 vCPUs (AMD EPYC)."]}